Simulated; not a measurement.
{"formula": "CdZnO2", "space_group": "Pna2_1", "property": "surface energy and band edges", "of": {"face": "(1 1 0)", "terminations": ["ZnO, with ZnO at 0.43 Å beneath it as cut", "O, with Zn at 0.15 Å beneath it as cut"]}, "method": {"name": "r²SCAN on a slab, with HSE06 for the band edges that are marked so", "program": "dft", "known_error": "In our tests on ten faces, ionisation energies were on average 0.4 eV off in HSE06 and 0.8 in r²SCAN, and up to 1.1 and 1.7 too low (MgO), and seven faces' affinities 0.3 and 0.4 eV off on average, and up to 0.9 and 1.2; the surface energy is untested."}, "notes": ["The cut breaks 8.1 Zn–O (1.96 to 1.98 Å) and 4.0 Cd–O (2.19 Å) bonds per nm², for the two new faces together.", "The slab's two sides differ, so its energy and stress are their means, and any pair of numbers is in the order of the terminations.", "The slab is bare and stoichiometric. A learned potential (PET-OMat) chose its cut and starting positions, from which r²SCAN relaxed it, with its middle held. A reconstruction may have been missed.", "The remaining notes are on the crystal's structure and ground state.", "The gap of an oxide of Zn, Cd, In or tetravalent Sn in r²SCAN is often half the real one."], "caution": "The crystal's structure or ground state is in some doubt; see the notes after the results.", "values": {"mean_surface_energy_J_per_m2": 1.05, "ionisation_energy_eV": [6.37, 6.02], "electron_affinity_eV": [5.88, 5.54], "ionisation_energy_hse06_eV": [7.15, 6.75], "electron_affinity_hse06_eV": [5.55, 5.15], "mean_tensile_surface_stress_averaged_over_directions_N_per_m": -0.7, "outer_atoms_move_out_from_slab_middle_A": [{"Zn": -0.32, "O": 0.03}, {"O": 0.0}]}, "structure": {"cell": {"a": 5.896, "b": 6.891, "c": 5.452}, "sites": [["Cd", "4a", 0.0898, 0.1229, 0], ["Zn", "4a", 0.0765, 0.6266, 0.0028], ["O", "4a", 0.0614, 0.6076, 0.3634], ["O", "4a", 0.1004, 0.1423, 0.4069]], "relaxed_in": "r²SCAN", "starting_structure": "a calculated one from the Alexandria database", "slab": {"atoms": 80, "thickness_A": 22.4, "surface_cell": {"a": 5.45, "b": 9.07, "gamma": 90.0}}}, "ground_state": {"method": "r²SCAN", "program": "dft", "energy_above_hull_meV_per_atom": 41, "magnetic_order": "none"}, "notes_on_the_results": {"notes": ["Another cut of this face gives 1.03 J/m², as the mean of its two sides.", "The remaining notes are on the crystal's structure and ground state.", "Learned potentials relaxed some other structures of this formula and put them higher, and DFT didn't calculate them, so one may still be lower."]}, "run_times": {"this_property": ["The learned potential PET-OMat, first guess at the structure, which DFT may not use (16 atoms): 6 s on 4 vCPUs (AMD EPYC).", "The learned potential PET-OMat, screening and relaxations of candidate slabs, 3 runs (at most 128 atoms): from 63 s (1 face) to 11 min (13 faces) on 16 vCPUs (AMD EPYC), summing to 14 min.", "r²SCAN relaxation in a fixed cell, 8 runs (cell with vacuum): from 21 s (32 atoms, 20 k-points, 3 steps) to 2.3 min (80 atoms, 15 k-points, 6 steps) on 16 vCPUs (AMD EPYC), summing to 7.2 min.", "r²SCAN single point, 12 runs (cell with vacuum): from 15 s (48 atoms, 6 k-points) to 2.0 min (80 atoms, 24 k-points) on 16 vCPUs (AMD EPYC), summing to 11 min.", "r²SCAN single point, 5 runs: from 27 s (16 atoms, 150 k-points) to 32 s (16 atoms, 192 k-points) on 4 vCPUs (AMD EPYC), summing to 2.5 min.", "r²SCAN single point with band energies, 4 runs (cell with vacuum): from 73 s (48 atoms, 30 k-points, bands at 29 k-points) to 3.1 min (80 atoms, 24 k-points, bands at 22 k-points) on 16 vCPUs (AMD EPYC), summing to 8.7 min.", "r²SCAN single point with band energies, 2 runs (16 atoms, bands at 1 k-point): 18 s (90 k-points) and 22 s (108 k-points) on 4 vCPUs (AMD EPYC).", "HSE06 single point, 5 runs: from 26 s (16 atoms, 90 k-points) to 95 s (48 atoms, 6 k-points, cell with vacuum) on 16 vCPUs (AMD EPYC), summing to 5.6 min.", "Together these used 13 vCPU-hours.", "These runs were for 4 cuts of its faces together."]}}